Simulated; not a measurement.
{"formula": "La3IrSn", "space_group": "Pnma", "property": "Bader charges", "method": {"name": "r²SCAN, with Bader's analysis of the density", "program": "our DFT code", "known_error": "In our tests on over 100 crystals, our DFT code's and VASP's mean charges of an element differed by 0.01 e in the median, and by about 0.3 e at most, in perchlorates, where our DFT code's match a calculation with all the electrons."}, "notes": ["Sites are numbered by element in the order of the structure's list, and are given only where an element's atoms differ by 0.05 e or more.", "A Bader charge is not an oxidation state: in a salt it's usually smaller, and in an alloy it also counts how the atoms share the space.", "Our own script averages the atoms' charges, and gives any maximum of the density on a bond between two like atoms of a non-metal or metalloid to those atoms.", "Electrons between the atoms, as in an electride, count as an atom's unless the density has a maximum there.", "The values leave out spin–orbit coupling."], "values": {"mean_charges_e": {"La": 1.28, "Ir": -2.02, "Sn": -1.81}, "charges_of_unlike_sites_e": {"La1": 1.29, "La2": 1.24, "La3": 1.32}, "mean_basin_volumes_Å3": {"La": 25.7, "Ir": 33.9, "Sn": 44.0}}, "structure": {"cell": {"a": 8.599, "b": 4.689, "c": 15.384}, "sites": [["La", "4c", 0.0232, 0.25, 0.1068], ["La", "4c", 0.1464, 0.25, 0.5076], ["La", "4c", 0.3135, 0.25, 0.7877], ["Ir", "4c", 0.1736, 0.25, 0.9419], ["Sn", "4c", 0.4062, 0.25, 0.1747]], "relaxed_in": "r²SCAN", "starting_structure": "a calculated one from the Alexandria database"}, "ground_state": {"method": "r²SCAN", "program": "our DFT code", "energy_above_hull_meV_per_atom": 0, "magnetic_order": "none"}, "run_times": {"this_property": ["Our DFT code, r²SCAN single point with Bader charges (20 atoms, 162 k-points): 59 s on 16 vCPUs (Intel Xeon)."]}}